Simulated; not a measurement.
{"formula": "MgPdGa6", "space_group": "C2/m", "property": "plasma frequency and Fermi velocity", "method": {"name": "r²SCAN", "program": "The DFT code and BoltzTraP2 26.3.1", "known_error": "In our tests on 28 metals, its plasma frequencies missed the measured ones by 13% in the median and were mostly too high, most of all in the magnets Fe and FeSn, at 1.7 and 2.6 times the measured."}, "notes": ["BoltzTraP2 interpolated the bands from 8414 irreducible k-points. The sums over the Fermi surface are at 300 K, without spin–orbit coupling. The plasma frequency is Drude's, unscreened. All electrons are taken to have one mean free path λ, which isn't calculated. Correlations that make electrons heavier are left out."], "values": {"plasma_frequency_eV": 6.77, "rms_fermi_velocity_1e5_m_per_s": 10.2, "resistivity_times_mean_free_path_1e-16_ohm_m2": 11.4, "lowest_plasma_frequency_eV": 6.21, "highest_plasma_frequency_eV": 7.65, "resistivity_times_mean_free_path_along_best_axis_1e-16_ohm_m2": 9.36, "resistivity_times_mean_free_path_along_worst_axis_1e-16_ohm_m2": 13.5}, "structure": {"cell": {"a": 6.283, "b": 8.687, "c": 5.57, "beta": 110.32}, "sites": [["Mg", "2a", 0, 0, 0], ["Pd", "2c", 0, 0, 0.5], ["Ga", "4i", 0.4314, 0, 0.7378], ["Ga", "8j", 0.1578, 0.2512, 0.747]], "relaxed_in": "r²SCAN", "starting_structure": "a calculated one from the Alexandria database"}, "ground_state": {"method": "r²SCAN", "program": "dft", "energy_above_hull_meV_per_atom": 100, "magnetic_order": "none"}, "notes_on_the_results": {"notes": ["The plasma frequency is 7.65 eV at 5° from c, 6.37 at 5° from the normal to the bc plane and 6.21 along b, with a root mean square of 6.77. On their own k-mesh, these sums have 0.30 states per eV and atom at the Fermi level.", "The resistivity times λ is 9.36 × 10⁻¹⁶ Ω m² at 7° from c, 12.3 at 7° from the normal to the bc plane and 13.5 along b, with a harmonic mean of 11.4."]}, "run_times": {"this_property": ["r²SCAN single point with band energies, 13 runs (8 atoms, 360 k-points): from 10 s (bands at 149 k-points) to 31 s (bands at 2,103 k-points) on 16 vCPUs (AMD EPYC), summing to 4.5 min.", "BoltzTraP2, band interpolation and Boltzmann transport, 4 runs (8 atoms, 5 bands): from 11 s (149 irreducible k-points) to 68 s (2,998 irreducible k-points) on 4 vCPUs (AMD EPYC), summing to 1.8 min.", "BoltzTraP2, band interpolation and Boltzmann transport (8 atoms, 5 bands, 8,414 irreducible k-points): 4.7 min on 32 vCPUs (AMD EPYC).", "Together these used 3.8 vCPU-hours."]}}